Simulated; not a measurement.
{"material": "amorphous Ge₃₉As₂₄Se₃₇", "family": "selector and phase-change alloys", "design": {"base": "Ge", "second": "Se", "second_percent": 37, "third": "As", "third_percent": 24, "fourth": null, "fourth_percent": 0}, "nominal_atomic_percent": {"As": 24.0, "Ge": 39.0, "Se": 37.0}, "method": "One cell of this glass, which learned potentials quenched from the melt and DFT then relaxed. One cell's values scatter about the glass's. The melts were cooled under a load, which was chosen to bring six trial glasses near their measured densities. So fast a quench leaves more disorder than a real glass has, and the composition may really crystallise or unmix. VASP then calculated the cells in r²SCAN+rVV10 at one k-point, without spin. A cell counts as relaxed if no force is over 0.15 eV/Å. A learned potential proposes how the ions follow a strain or a field, and directions in which it slides are pinned. That can leave one cell's modulus a fifth too high. The moduli are Voigt's averages, an upper bound. Neighbours are counted within 0.4 Å of the sum of their covalent radii but not across four-membered rings, and their means are over the atoms. The mean bond length averages each kind of bond's median. The formation energy is from the elements' crystals and molecules, whose runs had their own cutoff and k-meshes, with no correction. The electrons' responses are plain r²SCAN's. The spectrum is of independent electrons on a finer mesh, with the empty bands raised by HSE06's shift. Tauc's line is fitted where α is 100,000 to 400,000 per cm. The index is at 1550 nm, from that spectrum alone. The index leaves out the defects' absorption, below the Tauc gap or under 0.25 eV in r²SCAN. A nearly gapless cell's index can be a fifth from the others'.", "check_against_measurements": {"summary": "Against measurements on chalcogenide films and glasses, this method's mean error, and its root-mean-square error in a change, were: density 3% low and 4% (32 cases, and 1 with no value); Young's modulus 14% low and 20% (32 cases); index 7% high and 11% (18 cases); dielectric constant κ 4% high and 24% (8 cases, and 2 with no value); Tauc gap 22% low and 29% (27 cases). Over amorphous materials of all sorts, they were 1% high and 2% for 50 bond lengths, and 1% high and 13% for 53 coordination numbers. Between like materials the Tauc gap did no better than predicting no change. There were too few cases to judge dielectric constant κ. No formation energy or thermal conductivity was compared.", "properties": {"density": {"bar": "met", "least_change_taken_as_resolved": "10%"}, "Young's modulus": {"bar": "missed, with an error in a change of 20%, against a bar of 13% and 44% for predicting no change", "least_change_taken_as_resolved": "22%"}, "refractive index": {"bar": "missed, with an error in a change of 11%, against a bar of 3.5% and 22% for predicting no change", "least_change_taken_as_resolved": "13%"}, "mean bond length": {"bar": "missed, with an error in a change of 2.7% among films, against a bar of 2% and 22% for predicting no change", "least_change_taken_as_resolved": "4%"}, "mean coordination number": {"bar": "missed, with an error in a change of 13% (15% among films), against a bar of 10% and 69% for predicting no change", "least_change_taken_as_resolved": "17%"}}, "failed": {"Tauc gap, between like materials": "an error in a change of 29%, against a bar of 9% and 24% for predicting no change"}}, "atoms_in_the_cell": {"As": 24, "Ge": 39, "Se": 37}, "density_g_per_cm3": 4.783, "youngs_modulus_gpa": 35.182, "mean_coordination": 3.02, "mean_bond_length_angstrom": 2.456, "formation_energy_ev_per_atom": -0.069, "static_dielectric_constant": 15.958, "refractive_index": 3.646, "tauc_gap_ev": 0.937, "bulk_modulus_gpa": 25.858, "shear_modulus_gpa": 13.816, "electronic_dielectric_constant": 10.903, "hse06_gap_between_levels_at_gamma_ev": 0.825, "failures": [], "structure_from_the_learned_potential": {"cubic_cell_side_angstrom": 13.792, "positions_angstrom": {"As": [[10.97, 10.385, 3.768], [4.879, 8.704, 9.797], [3.606, 0.1, 9.332], [5.057, 11.845, 1.802], [11.313, 10.753, 9.511], [3.657, 5.15, 4.119], [4.51, 11.78, 4.199], [2.591, 9.621, 9.917], [11.609, 12.926, 8.53], [12.458, 11.247, 13.631], [13.087, 1.511, 13.693], [3.339, 10.72, 0.38], [8.002, 13.411, 13.458], [5.123, 2.028, 0.867], [6.258, 8.474, 3.768], [4.14, 7.23, 11.696], [9.505, 13.724, 1.614], [5.917, 5.832, 6.754], [8.289, 8.807, 5.155], [12.574, 13.617, 3.14], [2.748, 1.826, 3.311], [9.841, 0.086, 11.852], [4.495, 12.085, 12.522], [11.878, 12.299, 5.184]], "Ge": [[10.365, 3.129, 6.342], [4.712, 8.885, 13.427], [11.916, 3.002, 12.119], [4.291, 7.358, 7.769], [2.871, 11.926, 10.688], [8.043, 7.049, 6.855], [12.151, 6.55, 12.563], [3.231, 1.932, 7.205], [12.726, 11.295, 2.326], [7.394, 2.006, 13.47], [7.525, 6.732, 2.554], [2.714, 1.454, 11.243], [9.826, 13.618, 5.56], [0.626, 5.174, 1.93], [10.836, 5.71, 2.455], [0.078, 4.078, 5.152], [11.388, 13.488, 13.756], [4.138, 4.238, 1.78], [9.074, 11.447, 2.559], [5.745, 5.95, 0.953], [9.452, 0.032, 7.99], [0.328, 0.868, 11.498], [9.094, 10.065, 8.655], [3.539, 0.389, 13.404], [1.213, 13.784, 3.172], [13.508, 6.417, 6.16], [9.602, 5.482, 5.74], [7.218, 12.893, 8.903], [9.927, 11.503, 11.437], [0.272, 7.344, 9.582], [9.649, 3.939, 12.49], [2.416, 3.277, 5.226], [6.882, 10.184, 2.027], [3.925, 3.838, 8.7], [2.055, 11.777, 4.281], [7.77, 10.698, 6.545], [13.772, 3.585, 8.568], [1.876, 9.934, 7.556], [4.592, 0.513, 4.249]], "Se": [[9.65, 1.907, 4.435], [10.236, 10.265, 13.51], [12.724, 2.356, 6.535], [13.511, 4.77, 11.853], [12.671, 8.462, 11.382], [6.155, 4.744, 8.865], [2.561, 5.698, 7.951], [5.766, 11.561, 7.522], [8.833, 7.733, 8.989], [4.135, 7.595, 1.54], [9.299, 2.396, 8.334], [12.39, 1.861, 10.011], [5.83, 0.603, 10.136], [6.365, 1.235, 2.748], [11.35, 6.817, 4.796], [9.528, 7.695, 1.794], [1.649, 12.132, 6.643], [3.431, 8.842, 6.107], [5.432, 1.469, 6.252], [9.821, 6.263, 12.179], [7.928, 12.406, 4.684], [7.677, 10.999, 10.481], [8.998, 3.335, 0.909], [13.131, 3.439, 2.919], [7.075, 9.241, 13.64], [12.854, 6.91, 1.172], [0.836, 10.041, 3.193], [2.197, 4.402, 0.339], [8.112, 4.838, 3.952], [12.368, 5.632, 8.343], [6.068, 5.929, 12.353], [0.492, 12.344, 10.892], [1.564, 13.286, 0.805], [1.694, 6.465, 3.616], [13.494, 9.047, 7.757], [3.421, 3.675, 11.06], [7.77, 3.02, 11.328]]}}, "structure_relaxed_by_dft": {"cubic_cell_side_angstrom": 13.789, "positions_angstrom": {"As": [[10.907, 10.343, 3.756], [4.918, 8.73, 9.747], [3.636, 0.041, 9.234], [5.067, 11.886, 1.815], [11.299, 10.825, 9.54], [3.776, 5.081, 4.069], [4.498, 11.671, 4.216], [2.608, 9.605, 9.897], [11.585, 12.994, 8.59], [12.452, 11.225, 13.613], [13.165, 1.433, 13.562], [3.328, 10.801, 0.391], [7.967, 13.493, 13.522], [5.196, 1.896, 1.233], [6.274, 8.504, 3.761], [4.116, 7.325, 11.682], [9.576, 13.734, 1.621], [5.913, 5.774, 6.7], [8.305, 8.759, 5.173], [12.532, 13.554, 3.17], [2.816, 1.68, 3.255], [9.765, 0.097, 11.847], [4.363, 12.28, 12.558], [11.844, 12.219, 5.189]], "Ge": [[10.404, 3.149, 6.341], [4.75, 8.99, 13.404], [11.94, 3.058, 12.133], [4.316, 7.33, 7.755], [2.858, 11.949, 10.667], [8.055, 6.994, 6.869], [12.181, 6.637, 12.576], [2.957, 1.847, 7.173], [12.711, 11.24, 2.321], [7.362, 2.094, 13.688], [7.566, 6.774, 2.53], [2.626, 1.37, 11.124], [9.819, 13.611, 5.605], [0.713, 5.204, 1.899], [10.916, 5.76, 2.369], [0.161, 4.061, 5.082], [11.397, 13.483, 13.681], [4.286, 4.194, 1.742], [9.07, 11.463, 2.532], [5.773, 5.991, 0.919], [9.407, 0.09, 8.039], [0.24, 0.859, 11.248], [9.095, 10.064, 8.66], [3.231, 0.558, 13.454], [1.186, 13.708, 3.104], [13.591, 6.382, 6.127], [9.65, 5.469, 5.708], [7.181, 12.93, 8.922], [9.855, 11.5, 11.445], [0.241, 7.331, 9.56], [9.683, 3.974, 12.58], [2.496, 3.221, 5.136], [6.902, 10.223, 1.993], [3.793, 3.762, 8.623], [2.039, 11.717, 4.247], [7.778, 10.661, 6.543], [13.762, 3.576, 8.597], [1.903, 9.903, 7.535], [4.639, 0.409, 4.364]], "Se": [[9.846, 1.874, 4.408], [10.218, 10.236, 13.506], [12.758, 2.357, 6.522], [13.543, 4.827, 11.904], [12.605, 8.521, 11.296], [6.057, 4.602, 8.782], [2.523, 5.732, 7.954], [5.781, 11.559, 7.515], [8.831, 7.7, 9.002], [4.184, 7.675, 1.51], [9.134, 2.492, 8.23], [12.177, 1.992, 9.95], [5.839, 0.631, 10.174], [6.574, 1.241, 3.147], [11.424, 6.785, 4.75], [9.592, 7.807, 1.921], [1.61, 12.092, 6.616], [3.465, 8.814, 6.088], [5.274, 1.323, 6.445], [9.841, 6.318, 12.338], [7.909, 12.407, 4.722], [7.623, 10.996, 10.47], [9.117, 3.347, 1.017], [13.108, 3.511, 2.84], [7.125, 9.29, 13.6], [12.924, 7.019, 1.164], [0.818, 9.954, 3.188], [2.3, 4.344, 0.355], [8.135, 4.85, 3.909], [12.348, 5.62, 8.284], [6.025, 5.964, 12.305], [0.437, 12.302, 10.753], [1.3, 13.087, 0.763], [1.819, 6.433, 3.615], [13.5, 9.02, 7.724], [3.419, 3.589, 10.996], [7.756, 3.087, 11.508]]}}, "run_times": ["melt and quench on a learned NEP in LAMMPS, and an anneal on PET-MAD-S 1.6, 6 runs (100 atoms): 1,616 to 1,730 s each on 4 vCPUs (AMD EPYC).", "r²SCAN+rVV10 relaxation in VASP, 6 runs (100 atoms): 776 to 1,259 s each on 16 vCPUs (AMD EPYC, Intel Xeon).", "r²SCAN response to a field in VASP, 4 runs (100 atoms): 1,705 to 5,195 s each on 16 vCPUs (AMD EPYC, Intel Xeon).", "r²SCAN+rVV10 force constants in VASP, 4 runs (100 atoms): 353 to 937 s each on 16 vCPUs (AMD EPYC, Intel Xeon).", "r²SCAN+rVV10 elastic constants in VASP, 5 runs (100 atoms): 860 to 1,208 s each on 16 vCPUs (AMD EPYC, Intel Xeon).", "HSE06 levels in VASP, 4 runs (100 atoms): 171 to 210 s each on 16 vCPUs (AMD EPYC).", "r²SCAN optical spectrum in VASP, 4 runs (100 atoms): 552 to 599 s each on 16 vCPUs (AMD EPYC).", "r²SCAN+rVV10 elastic constants in VASP, with no result: 1,540 s on 16 vCPUs (AMD EPYC)."]}